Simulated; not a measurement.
{"formula": "LaInGe2", "space_group": "P4_2mc", "property": "plasma frequency and Fermi velocity", "method": {"name": "r²SCAN", "program": "The DFT code and BoltzTraP2 26.3.1", "known_error": "In our tests on 28 metals, its plasma frequencies missed the measured ones by 13% in the median and were mostly too high, most of all in the magnets Fe and FeSn, at 1.7 and 2.6 times the measured."}, "notes": ["BoltzTraP2 interpolated the bands from 1650 irreducible k-points. The sums over the Fermi surface are at 300 K, without spin–orbit coupling. The plasma frequency is Drude's, unscreened. All electrons are taken to have one mean free path λ, which isn't calculated. Correlations that make electrons heavier are left out."], "structure": {"cell": {"a": 4.293, "c": 10.624}, "sites": [["La", "2a", 0, 0, 0], ["In", "2c", 0, 0.5, 0.2316], ["Ge", "2b", 0.5, 0.5, 0.4148], ["Ge", "2c", 0, 0.5, 0.7482]], "relaxed_in": "r²SCAN", "starting_structure": "a calculated one from the Alexandria database"}, "values": {"plasma_frequency_eV": 2.73, "rms_fermi_velocity_1e5_m_per_s": 5.48, "resistivity_times_mean_free_path_1e-16_ohm_m2": 40.6, "lowest_plasma_frequency_eV": 1.47, "highest_plasma_frequency_eV": 3.18, "resistivity_times_mean_free_path_along_best_axis_1e-16_ohm_m2": 30.9, "resistivity_times_mean_free_path_along_worst_axis_1e-16_ohm_m2": 108}, "ground_state": {"method": "r²SCAN", "program": "dft", "energy_above_hull_meV_per_atom": 74, "magnetic_order": "none"}, "notes_on_the_results": {"notes": ["The plasma frequency is 3.18 eV in the ab plane and 1.47 along c, with a root mean square of 2.73. On their own k-mesh, these sums have 0.23 states per eV and atom at the Fermi level.", "The resistivity times λ is 30.9 × 10⁻¹⁶ Ω m² in the ab plane and 108 along c, with a harmonic mean of 40.6."]}, "run_times": {"this_property": ["r²SCAN single point with band energies, 2 runs (8 atoms, 256 k-points): 36 s (bands at 50 k-points) and 38 s (bands at 115 k-points) on 4 vCPUs (Intel Xeon).", "r²SCAN single point with band energies, 7 runs (8 atoms, 256 k-points): from 12 s (bands at 320 k-points) to 78 s (bands at 1,650 k-points) on 16 vCPUs, summing to 3.6 min.", "BoltzTraP2, band interpolation and Boltzmann transport, 5 runs (8 atoms): from 7 s (5 bands, 50 irreducible k-points) to 26 s (6 bands, 1,650 irreducible k-points) on 4 vCPUs (AMD EPYC), summing to 58 s.", "Together these used 67 vCPU-minutes."]}}